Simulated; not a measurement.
{"material": "NiSb₃ with Ga on 10 of 24 Sb sites", "family": "alloyed compounds of solder joints and wire bonds", "design": {"compound": "NiSb3", "pad_additive": "none", "pad_percent": 30, "solder_additive": "Ga", "solder_percent": 40}, "formula": "Ni4Sb7Ga5", "started_from": "a structure of the plain compound from a list of calculated crystals, which a learned potential may have relaxed", "space_group_of_that_start": "Im-3", "method": "r²SCAN, at 0 K, with the cell and atoms relaxed and without spin–orbit coupling. Most runs of bands are", "check_against_measurements": {"summary": "For plain compounds the change of volume passed its check against diffraction, where differences between two missed by 1.6 percentage points (root mean square, 106 crystals), or 2.1 for those of Fe and Co (19). So did an additive's effect on it in alloys without Fe or Co, missing by 0.8 in 10 series. The heat was compared with calorimetry on 52 crystals, and on 11 additions, whose effects it missed by 3.7 kJ for each mole of atoms, against a bar of 2.5, and the energy above rivals is unchecked.", "properties": {"change of volume": {"bar": "missed, with an error in an additive's effect of 1.01 percentage points in alloys with Fe or Co, the only ones that missed, against a bar of 1 and 1.7 for predicting no change", "least_change_taken_as_resolved": "2.2 percentage points"}, "heat of reaction": {"bar": "missed, with an error in a change of 11 kJ for each mole of atoms, against a bar of 8 and 27 for predicting no change", "least_change_taken_as_resolved": "11.1 kJ/mol of atoms"}}}, "warnings": "The compound is in the lowest of the ordered structures that were tried, which isn't always the one that is known, and it may form only when hot or under pressure. Most measured compounds of Cu, Ni, Fe and Co give out more heat than is calculated, so a positive heat needn't mean that one doesn't form. The rivals are the elements and a list of binary compounds, calculated in the same way, with no solid solutions or ternary compounds. Phonons aren't tested.", "volume_change_on_forming_from_the_solid_elements_percent": -1.11, "heat_of_formation_kJ_per_mole_of_atoms": -12.34, "energy_above_its_rivals_kJ_per_mole_of_atoms": 13.69, "rivals_lowest_mixture_by_shares_of_the_atoms": {"GaSb": 0.304, "Ni2Ga3": 0.268, "NiSb2": 0.429}, "largest_move_of_an_atom_on_relaxing_angstrom": 0.88, "largest_strain_of_the_cells_shape_percent": 0.9, "passes_the_test_of_stability": false, "test_of_stability": "On relaxing, no atom moves by over 0.6 Å and the cell's shape strains by at most 12%. The crystal also lies at most 5 kJ for each mole of atoms above its rivals, or, if the compound without additives already lies above its own rivals, at most 5 kJ more than that.", "volume_cubic_angstrom_per_atom": 22.202, "density_g_per_cm3": 6.711, "structure_before_relaxing": {"cell_angstrom": [[8.8958, 0.0, 0.0], [0.0, 8.8958, 0.0], [0.0, 0.0, 8.8958]], "symbols": ["Ni", "Ni", "Ni", "Ni", "Ga", "Ga", "Ga", "Sb", "Sb", "Ga", "Ga", "Sb", "Sb", "Ga", "Ga", "Sb", "Ni", "Ni", "Ni", "Ni", "Ga", "Sb", "Sb", "Ga", "Sb", "Sb", "Sb", "Ga", "Sb", "Sb", "Sb", "Sb"], "fractional_positions": [[0.25, 0.75, 0.75], [0.75, 0.25, 0.75], [0.25, 0.25, 0.25], [0.25, 0.25, 0.75], [0.66173, 0.15949, 0.0], [0.83827, 0.34051, 0.5], [0.16173, 0.34051, 0.5], [0.33827, 0.15949, 0.0], [-0.0, 0.66173, 0.84051], [0.5, 0.83827, 0.65949], [0.5, 0.16173, 0.65949], [0.0, 0.33827, 0.84051], [0.15949, 0.0, 0.33827], [0.34051, 0.5, 0.16173], [0.34051, 0.5, 0.83827], [0.15949, 0.0, 0.66173], [0.75, 0.25, 0.25], [0.25, 0.75, 0.25], [0.75, 0.75, 0.75], [0.75, 0.75, 0.25], [0.16173, 0.65949, 0.5], [0.33827, 0.84051, 0.0], [0.66173, 0.84051, 0.0], [0.83827, 0.65949, 0.5], [0.5, 0.16173, 0.34051], [0.0, 0.33827, 0.15949], [0.0, 0.66173, 0.15949], [0.5, 0.83827, 0.34051], [0.65949, 0.5, 0.83827], [0.84051, 0.0, 0.66173], [0.84051, 0.0, 0.33827], [0.65949, 0.5, 0.16173]]}, "structure_after_relaxing": {"cell_angstrom": [[9.002, -0.0197, 0.0122], [-0.0197, 8.8954, 0.0154], [0.0124, 0.0156, 8.8723]], "symbols": ["Ni", "Ni", "Ni", "Ni", "Ga", "Ga", "Ga", "Sb", "Sb", "Ga", "Ga", "Sb", "Sb", "Ga", "Ga", "Sb", "Ni", "Ni", "Ni", "Ni", "Ga", "Sb", "Sb", "Ga", "Sb", "Sb", "Sb", "Ga", "Sb", "Sb", "Sb", "Sb"], "fractional_positions": [[0.25374, 0.75135, 0.74773], [0.74782, 0.25445, 0.75109], [0.25092, 0.24771, 0.25173], [0.25047, 0.25056, 0.74681], [0.66311, 0.16818, -0.00253], [0.77149, 0.3194, 0.49838], [0.24966, 0.33962, 0.49847], [0.35399, 0.17281, -0.0026], [0.00381, 0.65989, 0.8345], [0.50144, 0.77944, 0.66196], [0.50071, 0.21388, 0.66953], [0.00158, 0.33584, 0.83387], [0.15767, -0.00362, 0.33595], [0.33092, 0.49956, 0.22775], [0.33025, 0.50033, 0.76938], [0.16228, 0.00045, 0.66154], [0.74618, 0.25005, 0.24687], [0.25322, 0.75023, 0.24918], [0.74832, 0.74703, 0.75341], [0.74657, 0.74565, 0.24475], [0.25924, 0.66822, 0.49688], [0.34643, 0.84025, -0.0012], [0.66582, 0.8595, -0.00062], [0.75824, 0.69377, 0.49842], [0.49962, 0.14699, 0.35546], [0.00144, 0.33398, 0.1657], [0.00359, 0.65864, 0.16586], [0.49935, 0.82059, 0.33906], [0.6357, 0.49835, 0.83404], [0.83448, 0.00231, 0.66694], [0.83886, -0.0021, 0.33106], [0.63315, 0.49672, 0.17064]]}, "unchecked_band_gap_on_the_k_mesh_eV_negative_for_an_overlap": {"r²SCAN": -0.39, "HSE06 (r²SCAN's plus their difference on a coarser mesh)": -0.41}, "additives_sites": "One ordered arrangement, the lowest that the learned potential PET-MAD found on relaxing candidates. It also gave the starting volume.", "unused_percentage": "Where the design's additive is \"none\", nothing is added, and the percentage beside it has no effect.", "run_times": ["search of arrangements with the learned potential PET-MAD (32 atoms): 198 s on 16 vCPUs (AMD EPYC).", "r²SCAN relaxation of the cell (32 atoms): 5,320 s on 16 vCPUs (Intel Xeon).", "r²SCAN relaxation of the cell (32 atoms): 1,393 s on 60 vCPUs (Intel Xeon).", "r²SCAN bands in the DFT code (32 atoms): 128 s on 60 vCPUs (Intel Xeon).", "r²SCAN bands in the DFT code (32 atoms): 53 s on 16 vCPUs (Intel Xeon).", "HSE06 bands in the DFT code (32 atoms): 898 s on 60 vCPUs (Intel Xeon)."]}